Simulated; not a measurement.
{"formula": "Pr2Co2SiC", "space_group": "Immm", "property": "magnetic moments under pressure", "method": {"name": "r²SCAN, from cells of slightly less and more volume with the shape and atoms relaxed, at 0 K", "program": "our DFT code", "known_error": "In our tests of r²SCAN on three strongly magnetic metals, the net moment's fall with pressure was within 12% of the measured one in two of them, but three times too small in YFe₂, and in 29 crystals whose d ln m/d ln V was 1 or more, another meta-GGA found no magnetic order in half, and typically differed by a factor of two in the rest; none of those tests used our PAW files with 4f in the core."}, "notes": ["The remaining notes are on the crystal's structure and ground state.", "Pr is calculated as trivalent, with its 4f electrons held in the core, so their moment and levels are left out. Its PAW file is pslibrary's, regenerated with an added f projector that was set by agreement with VASP.", "r²SCAN can give a metal moments that are too large, or that the real one lacks, and can choose the wrong order."], "values": {"log_moment_slope_with_log_volume": 6.17, "hydrostatic_bulk_modulus_GPa": 99.6}, "structure": {"cell": {"a": 3.918, "b": 6.055, "c": 9.14}, "sites": [["Pr", "4i", 0, 0, 0.3095], ["Co", "4g", 0, 0.2066, 0], ["Si", "2b", 0, 0.5, 0.5], ["C", "2d", 0.5, 0, 0.5]], "relaxed_in": "r²SCAN", "starting_structure": "a measured one from the Crystallography Open Database"}, "ground_state": {"method": "r²SCAN", "program": "our DFT code", "energy_above_hull_meV_per_atom": 0, "magnetic_order_without_4f_moments": "antiferromagnetic"}, "notes_on_the_results": {"notes": ["With 2% less and more volume (steps of 0.02 in ln V), and the shape and atoms relaxed, in the same magnetic order, the pressure changes by +2.09 and −1.89 GPa, which is a bulk modulus of 99.6 GPa. Each 1% of volume changes a by 0.13%, b by 0.35% and c by 0.52%.", "The integral of the spin density's size, which is 0.40 μB per atom, changes by −12.50% when squeezed and by +12.17% when stretched, so d ln m/d ln V is 6.17."]}, "run_times": {"this_property": ["Our DFT code, r²SCAN relaxation in a fixed cell, 7 runs (12 atoms, 384 k-points, spin-polarised): from 37 s (1 step) to 71 s (4 steps) on 16 vCPUs (AMD EPYC), summing to 6.4 min."]}}